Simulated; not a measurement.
{"formula": "RbCeCoSe3", "space_group": "Cmcm", "property": "magnetic ground state among collinear orders", "method": {"name": "r²SCAN+rVV10", "program": "dft", "known_error": "On compounds of Ce, Yb and the actinides in our tests, it told rightly whether a magnet has a net moment or is an antiferromagnet in 29 of 41, and gave moments to 30 of 43 that have no magnetic order. Its competing phases and elements may have used any of our builds. Put on one zero, their energies agreed within 0.13 meV per atom in nine of ten, but about one magnetic run in fifty ended in another state."}, "notes": ["The moments are spins alone, and a site's is that within a sphere whose radius is about 0.4 of its atom's shortest bond.", "A label such as Se1 counts that element's sites, in the structure's order.", "r²SCAN leaves the 4f electron of trivalent Ce at the Fermi level, which can make an insulator a metal. A partly filled 4f shell has several states in r²SCAN, and a calculation can end in one that is up to 0.1 eV per atom above the lowest.", "Plain r²SCAN's moments in the antiferromagnetic metals that we tested were about right where the measured ones are large, but 1 to 2 μB too high where those are about 2 μB or less. Plain r²SCAN also gives moments, small or large, to many metals that have no magnetic order.", "Without a U, r²SCAN+rVV10 can turn an insulating sulfide or selenide with moments into a metal, as r²SCAN did GaV₄S₈ in our tests, though most such metals had no gap in HSE06 either.", "The moment on Ce is the spin alone, without the orbital moment, which opposes the spin and is usually larger.", "r²SCAN puts the magnetic metals Cr, Fe and Co too low in energy beside many of their compounds, so this crystal's energy above the hull may be too high."], "caution": "Some of these results are doubtful; see the notes after them.", "values": {"magnetic_order": "antiferromagnetic", "kind_of_order_is_decided_in_this_method": false, "net_moment_μB_per_formula_unit": 0.0, "site_moments_μB": {"Ce": [0.73, -0.73], "Co": [2.27, -2.27], "Se1": [0.08, -0.08], "Se2": [0.06, -0.06]}, "list_of_orders": [{"order": "the ground state's order (spins opposed in none of the Co–Co pairs at 4.19 Å, none at 5.61 Å, none of the Ce–Ce pairs at 5.51 Å, all of the Ce–Co pairs at 3.50 Å and none at 7.48 Å)", "energy_meV_per_magnetic_atom": -0.7}, {"order": "Ce opposed to Co (spins opposed in none of the Co–Co pairs at 4.19 Å, none at 5.61 Å, none of the Ce–Ce pairs at 5.51 Å, all of the Ce–Co pairs at 3.50 Å and all at 7.48 Å)", "energy_meV_per_magnetic_atom": 0}, {"order": "spins opposed in all of the Co–Co pairs at 4.19 Å, none at 5.61 Å, all of the Ce–Ce pairs at 5.51 Å, half of the Ce–Co pairs at 3.50 Å and half at 7.48 Å", "energy_meV_per_magnetic_atom": 13.2}]}, "structure": {"cell": {"a": 4.19, "b": 14.949, "c": 11.023}, "sites": [["Rb", "4c", 0, 0.2593, 0.25], ["Ce", "4a", 0, 0, 0], ["Co", "4c", 0, 0.5346, 0.25], ["Se", "4c", 0, 0.9396, 0.25], ["Se", "8f", 0, 0.3743, 0.5698]], "relaxed_in": "r²SCAN+rVV10", "starting_structure": "a calculated one from the Alexandria database"}, "ground_state": {"method": "r²SCAN+rVV10", "program": "dft", "energy_above_hull_meV_per_atom": 19}, "notes_on_the_results": {"notes": ["By their coarse meshes of k-points, the list's energies can be several meV off.", "The magnetic order is undecided, since the lowest states are too close to rank with confidence. One of them has a net moment of 2.0 μB per formula unit, and the values are for another. Co spins are parallel out to 7.00 Å, and opposed in all of the Co–Co pairs at 7.76 Å and in none at 8.38 Å. Ce spins are parallel out to 6.92 Å, and opposed in all of the Ce–Ce pairs at 7.76 Å and in none at 8.38 Å. The spins form alternating (012) layers, 2.6 Å apart.", "This is the lowest state found from ten collinear starts. The list's distances and energies, per Ce or Co atom, are from rougher runs with fewer k-points, on the structure relaxed from parallel spins. With the full k-points, and relaxed only where that promised a gain, this state lies 0.5 meV per Ce or Co atom below the state that parallel spins led to. Relaxing this order promised next to no gain, so its structure is the one to which the parallel start relaxed. Some spins of a parallel start turned over by themselves, so there is no relaxed parallel state to compare with. The list leaves out further states, from +22 up."]}}